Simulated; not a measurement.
{"formula": "Fe12CoGe3", "space_group": "Pm-3m", "property": "magnetic ground state among collinear orders", "method": {"name": "r²SCAN", "program": "dft", "known_error": "On metals of V to Ni other than oxides and halides in our tests, it told rightly whether a magnet has a net moment or is an antiferromagnet in 82 of 96, made strong magnets' net moments 14% too large on average, and gave moments to 13 of 22 that have no magnetic order. Its competing phases and elements may have used one too. Put on one zero, their energies agreed within 0.13 meV per atom in nine of ten, but about one magnetic run in fifty ended in another state."}, "notes": ["The moments are spins alone, and a site's is that within a sphere whose radius is about 0.4 of its atom's shortest bond.", "A label such as Fe1 counts that element's sites, in the structure's order.", "Moments that are too large can reverse the polarisation's sign, as they do in iron.", "r²SCAN puts the magnetic metals Cr, Fe and Co too low in energy beside many of their compounds, so one that has been made can seem unstable, most of all where that element is among its competing phases.", "In our tests r²SCAN made most magnetic metals' net moments too large, a few by over half. A weak moment can be several times too large, and even a large one may not be real."], "caution": "Some of these results are doubtful; see the notes after them.", "values": {"magnetic_order": "ferromagnetic", "kind_of_order_is_decided_in_this_method": true, "net_moment_μB_per_formula_unit": 32.88, "magnetisation_T": 2.0, "site_moments_μB": {"Fe1": 2.91, "Fe2": 2.72, "Fe3": 2.64, "Co": 2.07, "Ge": -0.06}, "spin_polarisation_at_fermi_level_percent": -50, "list_of_orders": [{"order": "parallel spins", "energy_meV_per_magnetic_atom": 0}, {"order": "Co opposed to Fe (spins opposed in none of the Fe1–Fe3 pairs at 2.47 Å, none of the Fe2–Fe3 pairs at 2.49 Å and all of the Co–Fe3 pairs at 2.52 Å) (1.4 μB on Co)", "energy_meV_per_magnetic_atom": 78}, {"order": "spins opposed in 1/4 of the Fe1–Fe3 pairs at 2.47 Å, 1/4 of the Fe2–Fe3 pairs at 2.49 Å and 1/4 of the Co–Fe3 pairs at 2.52 Å", "energy_meV_per_magnetic_atom": 124}, {"order": "spins opposed in all of the Fe1–Fe3 pairs at 2.47 Å, none of the Fe2–Fe3 pairs at 2.49 Å and none of the Co–Fe3 pairs at 2.52 Å", "energy_meV_per_magnetic_atom": 146}]}, "structure": {"cell": {"a": 5.769}, "sites": [["Fe", "1a", 0, 0, 0], ["Fe", "3d", 0.5, 0, 0], ["Fe", "8g", 0.2476, 0.2476, 0.2476], ["Co", "1b", 0.5, 0.5, 0.5], ["Ge", "3c", 0, 0.5, 0.5]], "relaxed_in": "r²SCAN", "starting_structure": "a calculated one, made by putting other elements into a structure from the Materials Project or the Crystallography Open Database and relaxing it with the learned potential PET-OMat"}, "ground_state": {"method": "r²SCAN", "program": "dft", "energy_above_hull_meV_per_atom": 64}, "notes_on_the_results": {"notes": ["By their coarse meshes of k-points, the list's energies can be several meV off.", "The polarisation is averaged over about 0.1 eV, and is negative since it favours the minority spin.", "This is the lowest state found from 14 collinear starts. The list's distances and energies, per Fe or Co atom, are from rougher runs with fewer k-points, on the structure relaxed from parallel spins. With the two compared states relaxed and with the full k-points, the best other state lies 75 meV per Fe or Co atom higher. The list leaves out further states, from +148 up."]}}